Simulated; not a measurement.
{"formula": "LiAc2NpS6", "space_group": "P2_1/c", "property": "magnetic ground state among collinear orders", "method": {"name": "r²SCAN", "program": "dft", "known_error": "On compounds of Ce, Yb and the actinides in our tests, it told rightly whether a magnet has a net moment or is an antiferromagnet in 29 of 41, and gave moments to 30 of 43 that have no magnetic order."}, "notes": ["The moments are spins alone, and a site's is that within a sphere whose radius is about 0.4 of its atom's shortest bond.", "A label such as S1 counts that element's sites, in the structure's order.", "The values with spin–orbit coupling rest on a further run, with no atom moved and the spins started along c. All the others leave it out. A small change in an actinide's spin doesn't show that the coupling matters little.", "A partly filled 5f shell has several states in r²SCAN, and a calculation can end in one that is up to 0.1 eV per atom above the lowest, with another gap and another ranking of the magnetic orders.", "The moments on neptunium are the spins alone, without the orbital moment, which opposes the spin and is usually as large or larger. The real moments on neptunium, and their order, may be quite different, or they may vanish.", "r²SCAN puts the filled 5f levels of neptunium too high and the empty ones too low, so the real gap may be much wider than r²SCAN's.", "With spin–orbit coupling a gap in r²SCAN is usually too narrow, so it needn't be nearer the real one than the gap without."], "caution": "Some of these results are doubtful; see the notes after them.", "values": {"magnetic_order": "antiferromagnetic", "kind_of_order_is_decided_in_this_method": true, "net_moment_μB_per_formula_unit": 0.0, "site_moments_μB": {"Np": [2.33, -2.33], "S1": [0.07, -0.07], "S2": [0.05, -0.05], "S3": [0.08, -0.08]}, "with_spin_orbit": {"sizes_of_spin_moments_μB": {"Np": 2.13}}, "without_it_on_the_same_k_points": {"sizes_of_spin_moments_μB": {"Np": 2.33}}, "list_of_orders": [{"order": "the ground state's order (spins opposed in none of the Np–Np pairs at 6.77 Å and all at 6.96 Å)", "energy_meV_per_magnetic_atom": -1.5}, {"order": "spins opposed in all of the Np–Np pairs at 6.77 Å and all at 6.96 Å", "energy_meV_per_magnetic_atom": -0.9}, {"order": "spins opposed in none of the Np–Np pairs at 6.77 Å and half at 6.96 Å", "energy_meV_per_magnetic_atom": -0.1}, {"order": "parallel spins", "energy_meV_per_magnetic_atom": 0}]}, "structure": {"cell": {"a": 6.775, "b": 7.518, "c": 11.72, "beta": 124}, "sites": [["Li", "2a", 0, 0, 0], ["Ac", "4e", 0.2191, 0.0912, 0.7497], ["Np", "2d", 0.5, 0, 0.5], ["S", "4e", 0.1347, 0.1837, 0.4493], ["S", "4e", 0.2681, 0.6962, 0.4457], ["S", "4e", 0.3528, 0.0266, 0.2459]], "relaxed_in": "r²SCAN", "starting_structure": "a calculated one from the Alexandria database"}, "ground_state": {"method": "r²SCAN", "program": "dft", "energy_above_hull_meV_per_atom": 66}, "notes_on_the_results": {"notes": ["By their coarse meshes of k-points, the list's energies can be several meV off.", "Spins are parallel out to 6.77 Å, and opposed in all of the Np–Np pairs at 6.96 Å and in all at 7.07 Å. The spins form alternating (001) layers, 4.9 Å apart. With its spins parallel, the net moment is 2.00 μB per formula unit, which counts the spin outside the spheres too.", "This is the lowest state found from seven collinear starts. The list's distances and energies, per Np, are from rougher runs with fewer k-points, on the structure relaxed from parallel spins. With the full k-points, and relaxed only where that promised a gain, this state lies 1.4 meV per Np below parallel spins. Relaxing this order promised next to no gain, so its structure is the one to which the parallel start relaxed. The list leaves out further states, from 0.0 up."]}}